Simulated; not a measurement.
{"material": "PtGe₂ on InAlAs₂(110)", "family": "semiconductors under one contact", "design": {"semiconductor": "InAlAs2", "face": "(110)", "contact": "PtGe2"}, "name": "PtGe₂ on InAlAs₂(110)", "semiconductor": "InAlAs2", "semiconductor_face": "(110)", "contact": "PtGe2", "contact_structure": "CaCl₂ type", "contact_space_group": "Pnnm", "spin": "none, so any magnetic order is left out", "terminating_element": null, "segregated_element": null, "method": "Periodic cells of alternating semiconductor and contact, each with two interfaces and its own orientation of the contact, which takes the strain. The learned potential PET-MAD chose each cell's endings and arrangement. Our DFT code then relaxed all but the semiconductor's middle in r²SCAN (PAW, 480 eV). A barrier joins r²SCAN's Fermi level to the bulk's HSE06 band edges through the electrostatic potential in that middle, with spin–orbit coupling in the valence edge. It and the interface energy are means of the cell's two interfaces. The interface energy is against the bulk semiconductor and the strained contact, whose strain energy is the learned potential's, at the chemical potentials given, which are in the middle of any range that is left free, and against the pure element for any added atoms. That with no reservoir has each cell at the potentials that favour it least, of those that the two crystals allow with the difference between the two mixed elements held as given. A relaxation has settled once its forces are under 0.12 eV/Å and the next step promises under 0.03 eV, or once they are under 0.35 eV/Å and two steps have gained under 0.03 eV.", "check_against_measurements": {"summary": "The calculated electron barriers were compared with 84 published values, for cleanly laid metals and a few silicides on 16 semiconductors, and their difference between two semiconductors under one contact was 0.42 eV off (root mean square), or 0.38 eV without two partly finished cases. Diamond, SiC, GaN and ZnO were then set aside, as their barriers had been 0.6 to 1.2 eV off in separate checks of changing the contact, and on the other eleven it was 0.30 eV off, against 0.58 eV for predicting none, with barriers that were 0.16 eV too low on average, and nearly 0.4 eV on ZnS, ZnTe and CdTe. The difference between two contacts on one III–V crystal was worse than predicting none, and so was that between two nitrides or other such compounds on Si or Ge. On Ge, counting a later comparison, six of the seven contacts that were calculated under 0.35 eV measure 0.49 to 0.60. The ordered alloys, InAs, GaSb, AlSb, AlP, BP, BAs, BeTe, CdSe, the polar faces of CdS, compound contacts on any of these but Si and Ge, hole barriers, interface energies and the effect of changing the face are unchecked.", "properties": {"electron barrier": {"bar": "missed, with an error in a change of 0.42 eV, against a bar of 0.40 and 1.50 for predicting no change, once two partly finished cases are counted", "least_change_taken_as_resolved": "0.45 eV"}}, "failed": {"a barrier's change between two contacts on one III–V crystal": "an error in a change of 0.22 eV, against a bar of 0.40 and 0.17 for predicting no change", "a barrier's change between two nitrides or other such compounds on Si or Ge": "an error in a change of 0.36 eV, against a bar of 0.40 and 0.26 for predicting no change"}}, "notes": ["arsenic's chemical potential is against its layers as r²SCAN relaxed them, which lie much further apart than in grey arsenic", "every interface is clean and at 0 K; the search lets the outer 3 to 4 Å of each crystal mix, which for a reactive metal can take up most or all of the contact, as that may be only 11 Å thick", "the search is short and can miss the lowest arrangement, and the barriers have no image lowering or band bending", "the k-mesh is shifted to leave out the zone's centre, so states at a band's very edge aren't sampled; a negative barrier means that the Fermi level lies in the band, and its size is rough", "VASP supplied the band edges' small steps from the k-mesh to the true extrema, and the spin–orbit shift", "the two mixed elements' chemical potentials differ as the energies of formation of InAs and AlAs do, or as nearly as the contact allows", "InAlAs₂ is an ordered crystal, which stands for the alloy with equal parts"], "caution": "Some of these results are doubtful; see the notes after them.", "electron_barrier_eV": 0.82, "hole_barrier_eV": 0.54, "hse06_band_gap_eV": 1.36, "interface_energy_J_per_m2": 0.55, "interface_energy_with_no_reservoir_J_per_m2": 0.77, "values_are": "means over the cells", "cells_without_a_result": 0, "barrier_standard_error_eV": 0.07, "barrier_standard_error_is": "from the 0.14 eV by which such a contact's cells usually scatter", "chemical_potentials_against_the_elements_eV": {"In": -0.37, "Al": -0.85, "As": -0.37, "Pt": -0.49, "Ge": -0.24}, "cells": [{"contact_face": "(001)", "contact_strains_percent": [2.5, 0.2], "area_angstrom2": 73.6, "formula": "Al18As39Ge35In21Pt19", "electron_barrier_eV": 0.79, "hole_barrier_eV": 0.57, "interface_energy_J_per_m2": 0.59, "k_mesh": [4, 2, 1], "largest_force_eV_per_angstrom": 0.081, "relaxation_settled": true, "thickest_mixed_layer_angstrom": 0.3, "contact_atoms": 54, "contact_atoms_over_3.6_angstrom_from_the_semiconductors": 33, "structure_from_the_learned_potential": {"lattice_angstrom": [[0.0, 5.901, 0.0], [-12.467, 0.0, 0.0], [-5.795, 0.035, 40.342]], "species": ["Ge", "Ge", "Ge", "Pt", "Pt", "Ge", "Pt", "Ge", "Ge", "Pt", "Ge", "Ge", "Ge", "Ge", "Pt", "Ge", "Pt", "Ge", "In", "In", "In", "As", "As", "As", "As", "Al", "Al", "Al", "As", "As", "As", "As", "As", "In", "In", "In", "Al", "Al", "Al", "As", "As", "As", "As", "As", "As", "In", "In", "In", "Al", "As", "Al", "As", "Al", "As", "As", "As", "As", "In", "In", "In", "Al", "As", "Al", "As", "Al", "As", "As", "As", "As", "In", "In", "In", "Al", "As", "Al", "As", "Al", "As", "As", "As", "As", "In", "In", "In", "Al", "Al", "As", "As", "Al", "As", "As", "As", "In", "As", "In", "Pt", "In", "Ge", "Pt", "Pt", "Ge", "Ge", "Ge", "Ge", "Ge", "Ge", "Pt", "Pt", "Ge", "Pt", "Pt", "Ge", "Ge", "Ge", "Pt", "Pt", "Ge", "Ge", "Ge", "Ge", "Ge", "Ge", "Ge", "Ge", "Pt", "Pt", "Pt", "Pt", "Ge", "Ge", "Ge", "Ge"], "cartesian_positions_angstrom": [[-2.864, 5.401, -18.392], [-7.53, 1.449, -18.398], [-9.111, 5.369, -18.376], [-5.193, 0.486, -18.334], [-11.409, 0.479, -18.295], [-1.266, 1.475, -18.218], [-8.336, 3.461, -16.935], [-6.031, 4.454, -16.848], [-12.2, 4.424, -16.816], [-2.086, 3.485, -16.805], [-4.403, 2.483, -16.789], [-10.622, 2.416, -16.764], [-7.532, 1.376, -15.742], [-2.878, 5.544, -15.639], [-5.182, 0.53, -15.471], [-1.194, 1.439, -15.452], [-11.393, 0.453, -15.361], [-9.053, 5.345, -15.351], [-2.003, 3.342, -13.7], [-6.071, 2.636, -13.665], [-10.565, 2.544, -13.608], [-4.39, 4.779, -13.567], [-12.183, 4.713, -13.524], [-8.351, 4.17, -13.329], [-2.062, 1.461, -11.622], [-12.451, 5.93, -11.398], [-8.32, 5.768, -11.402], [-4.138, 5.996, -11.398], [-6.265, 1.308, -11.401], [-10.352, 1.276, -11.331], [-4.124, 4.555, -9.379], [-0.034, 4.55, -9.349], [-8.295, 4.55, -9.273], [-2.078, 2.91, -9.416], [-6.227, 2.961, -9.362], [-10.386, 2.98, -9.344], [-4.146, 5.888, -7.28], [-0.009, 5.897, -7.271], [-8.307, 5.931, -7.241], [-2.081, 1.349, -7.294], [-6.212, 1.351, -7.279], [-10.4, 1.35, -7.272], [-8.311, 4.554, -5.194], [-4.156, 4.554, -5.194], [0.0, 4.554, -5.194], [-10.389, 2.951, -5.194], [-6.233, 2.951, -5.194], [-2.078, 2.951, -5.194], [-8.311, 0.0, -3.117], [-10.389, 1.348, -3.117], [-4.156, 0.0, -3.117], [-6.233, 1.348, -3.117], [0.0, 0.0, -3.117], [-2.078, 1.348, -3.117], [-8.311, 4.554, -1.039], [-4.156, 4.554, -1.039], [0.0, 4.554, -1.039], [-10.389, 2.951, -1.039], [-6.233, 2.951, -1.039], [-2.078, 2.951, -1.039], [-8.311, 0.0, 1.039], [-10.389, 1.348, 1.039], [-4.156, 0.0, 1.039], [-6.233, 1.348, 1.039], [0.0, 0.0, 1.039], [-2.078, 1.348, 1.039], [-8.311, 4.554, 3.117], [-4.156, 4.554, 3.117], [0.0, 4.554, 3.117], [-10.389, 2.951, 3.117], [-6.233, 2.951, 3.117], [-2.078, 2.951, 3.117], [-8.311, 0.0, 5.194], [-10.389, 1.348, 5.194], [-4.156, 0.0, 5.194], [-6.233, 1.348, 5.194], [0.0, 0.0, 5.194], [-2.078, 1.348, 5.194], [-8.306, 4.526, 7.192], [-4.107, 4.507, 7.242], [-0.058, 4.556, 7.295], [-10.414, 2.999, 7.238], [-6.224, 2.963, 7.255], [-2.072, 2.851, 7.428], [-8.334, 5.801, 9.273], [-4.116, 5.905, 9.252], [-10.364, 1.313, 9.216], [-6.24, 1.244, 9.221], [-12.455, 5.946, 9.347], [-2.099, 1.392, 9.73], [-8.235, 4.194, 11.161], [-4.441, 4.777, 11.437], [-5.939, 2.594, 11.412], [-12.001, 4.826, 11.504], [-10.414, 2.607, 11.474], [-2.704, 1.922, 12.157], [-2.015, 4.734, 12.428], [-8.705, 5.371, 13.223], [-11.011, 0.525, 13.256], [-4.882, 0.489, 13.274], [-0.674, 1.682, 13.294], [-7.167, 1.406, 13.546], [-3.958, 2.469, 14.486], [-10.168, 2.461, 14.683], [-5.581, 4.455, 14.664], [-11.764, 4.451, 14.735], [-7.898, 3.5, 14.798], [-1.596, 3.441, 14.764], [-2.449, 5.406, 16.022], [-4.738, 0.529, 16.137], [-10.974, 0.515, 16.178], [-8.654, 5.43, 16.214], [-7.062, 1.499, 16.227], [-0.847, 1.452, 16.177], [-1.641, 3.451, 17.618], [-7.853, 3.453, 17.684], [-3.956, 2.462, 17.587], [-10.18, 2.476, 17.636], [-11.779, 4.44, 17.632], [-5.533, 4.45, 17.603], [-2.433, 5.408, 19.028], [-8.652, 5.419, 19.102], [-0.832, 1.471, 19.046], [-7.055, 1.489, 19.14], [-10.974, 0.502, 19.095], [-4.745, 0.496, 19.082], [-1.631, 3.443, 20.495], [-7.846, 3.444, 20.578], [-3.956, 2.46, 20.557], [-10.174, 2.481, 20.585], [-11.778, 4.434, 20.563], [-5.53, 4.447, 20.582]]}, "structure_relaxed_in_r2scan": {"lattice_angstrom": [[0.0, 5.901, 0.0], [-12.467, 0.0, 0.0], [-5.768, 0.047, 40.315]], "species": ["Ge", "Ge", "Ge", "Pt", "Pt", "Ge", "Pt", "Ge", "Ge", "Pt", "Ge", "Ge", "Ge", "Ge", "Pt", "Ge", "Pt", "Ge", "In", "In", "In", "As", "As", "As", "As", "Al", "Al", "Al", "As", "As", "As", "As", "As", "In", "In", "In", "Al", "Al", "Al", "As", "As", "As", "As", "As", "As", "In", "In", "In", "Al", "As", "Al", "As", "Al", "As", "As", "As", "As", "In", "In", "In", "Al", "As", "Al", "As", "Al", "As", "As", "As", "As", "In", "In", "In", "Al", "As", "Al", "As", "Al", "As", "As", "As", "As", "In", "In", "In", "Al", "Al", "As", "As", "Al", "As", "As", "As", "In", "As", "In", "Pt", "In", "Ge", "Pt", "Pt", "Ge", "Ge", "Ge", "Ge", "Ge", "Ge", "Pt", "Pt", "Ge", "Pt", "Pt", "Ge", "Ge", "Ge", "Pt", "Pt", "Ge", "Ge", "Ge", "Ge", "Ge", "Ge", "Ge", "Ge", "Pt", "Pt", "Pt", "Pt", "Ge", "Ge", "Ge", "Ge"], "cartesian_positions_angstrom": [[-2.872, 5.389, -18.373], [-7.573, 1.43, -18.437], [-9.137, 5.36, -18.35], [-5.224, 0.475, -18.274], [-11.429, 0.46, -18.31], [-1.293, 1.45, -18.171], [-8.343, 3.422, -16.996], [-6.04, 4.419, -16.84], [-12.215, 4.414, -16.808], [-2.107, 3.513, -16.822], [-4.401, 2.494, -16.758], [-10.647, 2.434, -16.745], [-7.517, 1.368, -15.759], [-2.879, 5.542, -15.617], [-5.188, 0.534, -15.412], [-1.2, 1.448, -15.461], [-11.375, 0.438, -15.393], [-9.027, 5.302, -15.371], [-1.959, 3.326, -13.71], [-6.008, 2.633, -13.661], [-10.582, 2.525, -13.647], [-4.384, 4.784, -13.558], [-12.152, 4.722, -13.524], [-8.333, 4.113, -13.34], [-2.06, 1.498, -11.599], [-12.448, 5.953, -11.408], [-8.316, 5.755, -11.42], [-4.13, 6.013, -11.392], [-6.266, 1.311, -11.4], [-10.343, 1.284, -11.352], [-4.128, 4.564, -9.376], [-0.024, 4.554, -9.361], [-8.293, 4.553, -9.282], [-2.076, 2.931, -9.393], [-6.226, 2.966, -9.361], [-10.376, 2.983, -9.36], [-4.147, 5.897, -7.278], [-0.001, 5.9, -7.276], [-8.306, 5.933, -7.245], [-2.076, 1.354, -7.29], [-6.214, 1.361, -7.279], [-10.396, 1.363, -7.282], [-8.311, 4.554, -5.194], [-4.156, 4.554, -5.194], [0.0, 4.554, -5.194], [-10.389, 2.951, -5.194], [-6.233, 2.951, -5.194], [-2.078, 2.951, -5.194], [-8.311, 0.0, -3.117], [-10.389, 1.348, -3.117], [-4.156, 0.0, -3.117], [-6.233, 1.348, -3.117], [0.0, 0.0, -3.117], [-2.078, 1.348, -3.117], [-8.311, 4.554, -1.039], [-4.156, 4.554, -1.039], [0.0, 4.554, -1.039], [-10.389, 2.951, -1.039], [-6.233, 2.951, -1.039], [-2.078, 2.951, -1.039], [-8.311, 0.0, 1.039], [-10.389, 1.348, 1.039], [-4.156, 0.0, 1.039], [-6.233, 1.348, 1.039], [0.0, 0.0, 1.039], [-2.078, 1.348, 1.039], [-8.311, 4.554, 3.117], [-4.156, 4.554, 3.117], [0.0, 4.554, 3.117], [-10.389, 2.951, 3.117], [-6.233, 2.951, 3.117], [-2.078, 2.951, 3.117], [-8.311, 0.0, 5.194], [-10.389, 1.348, 5.194], [-4.156, 0.0, 5.194], [-6.233, 1.348, 5.194], [0.0, 0.0, 5.194], [-2.078, 1.348, 5.194], [-8.306, 4.526, 7.195], [-4.107, 4.503, 7.246], [-0.048, 4.551, 7.292], [-10.404, 2.994, 7.239], [-6.225, 2.965, 7.25], [-2.062, 2.856, 7.42], [-8.338, 5.805, 9.275], [-4.126, 5.913, 9.261], [-10.363, 1.322, 9.232], [-6.247, 1.252, 9.217], [-12.439, 5.937, 9.349], [-2.084, 1.368, 9.684], [-8.257, 4.182, 11.156], [-4.447, 4.776, 11.447], [-5.953, 2.614, 11.412], [-12.016, 4.822, 11.524], [-10.431, 2.609, 11.499], [-2.717, 1.819, 12.134], [-2.022, 4.626, 12.442], [-8.672, 5.363, 13.241], [-11.009, 0.526, 13.269], [-4.891, 0.452, 13.301], [-0.67, 1.728, 13.291], [-7.149, 1.428, 13.513], [-3.944, 2.448, 14.476], [-10.167, 2.46, 14.662], [-5.561, 4.423, 14.668], [-11.733, 4.471, 14.737], [-7.901, 3.48, 14.856], [-1.556, 3.446, 14.834], [-2.447, 5.439, 15.98], [-4.75, 0.533, 16.134], [-10.97, 0.515, 16.198], [-8.658, 5.425, 16.2], [-7.083, 1.481, 16.231], [-0.839, 1.437, 16.197], [-1.632, 3.457, 17.637], [-7.871, 3.451, 17.709], [-3.97, 2.49, 17.528], [-10.191, 2.474, 17.635], [-11.757, 4.446, 17.644], [-5.538, 4.452, 17.571], [-2.418, 5.428, 18.975], [-8.643, 5.42, 19.108], [-0.847, 1.483, 19.029], [-7.078, 1.492, 19.138], [-10.975, 0.521, 19.111], [-4.746, 0.505, 19.056], [-1.642, 3.459, 20.458], [-7.863, 3.446, 20.542], [-3.982, 2.465, 20.559], [-10.2, 2.488, 20.632], [-11.768, 4.461, 20.571], [-5.528, 4.456, 20.554]]}}, {"contact_face": "(010)", "contact_strains_percent": [5.0, 2.5], "area_angstrom2": 73.6, "formula": "Al19As39Ge47In21Pt24", "electron_barrier_eV": 0.96, "hole_barrier_eV": 0.4, "interface_energy_J_per_m2": 0.45, "k_mesh": [4, 2, 1], "largest_force_eV_per_angstrom": 0.111, "relaxation_settled": true, "thickest_mixed_layer_angstrom": 0.2, "contact_atoms": 71, "contact_atoms_over_3.6_angstrom_from_the_semiconductors": 48, "structure_from_the_learned_potential": {"lattice_angstrom": [[0.0, 5.901, 0.0], [-12.467, 0.0, 0.0], [0.609, 2.957, 45.434]], "species": ["Ge", "Ge", "Ge", "Ge", "Ge", "Ge", "Ge", "Ge", "Pt", "Pt", "Pt", "Pt", "Ge", "Ge", "Ge", "Ge", "In", "In", "In", "As", "As", "As", "Al", "As", "As", "As", "Al", "Al", "As", "As", "As", "In", "In", "In", "Al", "Al", "Al", "As", "As", "As", "As", "As", "As", "In", "In", "In", "Al", "As", "Al", "As", "Al", "As", "As", "As", "As", "In", "In", "In", "Al", "As", "Al", "As", "Al", "As", "As", "As", "As", "In", "In", "In", "Al", "As", "Al", "As", "Al", "As", "As", "As", "As", "In", "In", "In", "Al", "Al", "Al", "As", "As", "As", "As", "As", "As", "In", "In", "In", "Al", "Ge", "Ge", "Ge", "Pt", "Pt", "Pt", "Pt", "Ge", "Ge", "Ge", "Ge", "Ge", "Ge", "Ge", "Ge", "Pt", "Pt", "Pt", "Pt", "Ge", "Ge", "Ge", "Ge", "Ge", "Ge", "Ge", "Ge", "Pt", "Pt", "Pt", "Pt", "Ge", "Ge", "Ge", "Ge", "Ge", "Ge", "Ge", "Ge", "Pt", "Pt", "Pt", "Pt", "Ge", "Ge", "Ge", "Ge", "Ge", "Ge", "Ge", "Ge", "Pt", "Pt", "Pt", "Pt"], "cartesian_positions_angstrom": [[-4.115, 0.457, -18.791], [-0.931, 0.529, -18.457], [-7.321, 0.501, -18.443], [-10.384, 0.498, -18.336], [-2.562, 3.435, -17.053], [-5.631, 3.418, -17.052], [-12.004, 3.423, -16.818], [-8.774, 3.321, -16.772], [-4.071, 1.525, -16.484], [-6.944, 1.501, -16.136], [-1.227, 1.51, -16.125], [-10.523, 1.534, -16.017], [-8.714, 5.674, -15.509], [-5.472, 5.485, -15.639], [-2.727, 5.478, -15.615], [-12.09, 5.57, -15.398], [-6.409, 2.736, -13.785], [-1.901, 2.703, -13.774], [-10.381, 2.762, -13.631], [-4.128, 4.488, -13.583], [-8.369, 4.506, -13.331], [-12.409, 4.457, -13.239], [-4.152, 5.886, -11.497], [-6.22, 1.345, -11.513], [-2.086, 1.342, -11.491], [-10.378, 1.328, -11.409], [-8.304, 5.897, -11.34], [-12.461, 5.919, -11.302], [-4.157, 4.569, -9.387], [-8.283, 4.539, -9.293], [-0.012, 4.538, -9.277], [-6.21, 2.935, -9.409], [-2.098, 2.948, -9.401], [-10.381, 2.966, -9.365], [-4.155, 5.895, -7.282], [-8.302, 5.912, -7.25], [-12.473, 5.917, -7.243], [-2.087, 1.356, -7.293], [-6.222, 1.354, -7.293], [-10.386, 1.35, -7.278], [-8.311, 4.554, -5.194], [-4.156, 4.554, -5.194], [0.0, 4.554, -5.194], [-10.389, 2.951, -5.194], [-6.233, 2.951, -5.194], [-2.078, 2.951, -5.194], [-8.311, 0.0, -3.117], [-10.389, 1.348, -3.117], [-4.156, 0.0, -3.117], [-6.233, 1.348, -3.117], [0.0, 0.0, -3.117], [-2.078, 1.348, -3.117], [-8.311, 4.554, -1.039], [-4.156, 4.554, -1.039], [0.0, 4.554, -1.039], [-10.389, 2.951, -1.039], [-6.233, 2.951, -1.039], [-2.078, 2.951, -1.039], [-8.311, 0.0, 1.039], [-10.389, 1.348, 1.039], [-4.156, 0.0, 1.039], [-6.233, 1.348, 1.039], [0.0, 0.0, 1.039], [-2.078, 1.348, 1.039], [-8.311, 4.554, 3.117], [-4.156, 4.554, 3.117], [0.0, 4.554, 3.117], [-10.389, 2.951, 3.117], [-6.233, 2.951, 3.117], [-2.078, 2.951, 3.117], [-8.311, 0.0, 5.194], [-10.389, 1.348, 5.194], [-4.156, 0.0, 5.194], [-6.233, 1.348, 5.194], [0.0, 0.0, 5.194], [-2.078, 1.348, 5.194], [-4.171, 4.524, 7.221], [-12.449, 4.524, 7.226], [-8.316, 4.557, 7.282], [-2.076, 2.948, 7.29], [-6.257, 2.933, 7.309], [-10.372, 2.923, 7.312], [-4.164, 5.907, 9.248], [-12.468, 5.888, 9.27], [-8.317, 5.872, 9.388], [-2.077, 1.315, 9.343], [-6.253, 1.339, 9.416], [-10.384, 1.334, 9.419], [-4.118, 4.434, 11.186], [-0.054, 4.51, 11.27], [-8.274, 4.468, 11.453], [-2.058, 2.755, 11.564], [-10.525, 2.762, 11.67], [-6.077, 2.662, 11.736], [-6.736, 5.508, 13.385], [-3.751, 5.538, 13.344], [-9.459, 5.511, 13.522], [-0.323, 5.709, 13.45], [-2.195, 1.52, 13.947], [-10.967, 1.511, 14.026], [-5.266, 1.504, 14.082], [-8.07, 1.544, 14.335], [-0.37, 3.286, 14.667], [-6.6, 3.511, 14.897], [-3.606, 3.435, 14.775], [-9.65, 3.44, 14.915], [-1.986, 0.484, 16.263], [-11.344, 0.487, 16.328], [-5.034, 0.523, 16.402], [-8.164, 0.484, 16.61], [-9.828, 4.516, 17.146], [-0.445, 4.463, 16.99], [-3.488, 4.482, 17.074], [-6.522, 4.521, 17.203], [-8.178, 2.707, 17.931], [-11.362, 2.588, 17.82], [-1.949, 2.554, 17.786], [-5.021, 2.598, 17.909], [-9.799, 5.543, 19.436], [-0.408, 5.522, 19.306], [-3.477, 5.532, 19.387], [-6.606, 5.571, 19.501], [-8.246, 1.543, 20.172], [-11.358, 1.546, 20.124], [-1.918, 1.535, 20.106], [-5.001, 1.538, 20.19], [-9.787, 3.436, 20.915], [-0.392, 3.471, 20.851], [-3.463, 3.441, 20.894], [-6.634, 3.392, 20.913], [-8.249, 0.507, 22.465], [-11.297, 0.52, 22.425], [-1.911, 0.471, 22.399], [-5.09, 0.43, 22.471], [-9.783, 4.486, 23.224], [-0.32, 4.498, 23.159], [-3.454, 4.493, 23.188], [-6.749, 4.489, 23.198], [-8.243, 2.568, 24.0], [-11.287, 2.557, 23.974], [-1.877, 2.594, 23.859], [-5.117, 2.634, 23.858], [-9.762, 5.487, 25.547], [-0.32, 5.533, 25.446], [-3.505, 5.713, 25.405], [-6.733, 5.539, 25.487], [-8.271, 1.517, 26.333], [-11.266, 1.526, 26.299], [-1.784, 1.578, 26.158], [-5.231, 1.573, 26.161]]}, "structure_relaxed_in_r2scan": {"lattice_angstrom": [[0.0, 5.901, 0.0], [-12.467, 0.0, 0.0], [0.613, 3.001, 45.398]], "species": ["Ge", "Ge", "Ge", "Ge", "Ge", "Ge", "Ge", "Ge", "Pt", "Pt", "Pt", "Pt", "Ge", "Ge", "Ge", "Ge", "In", "In", "In", "As", "As", "As", "Al", "As", "As", "As", "Al", "Al", "As", "As", "As", "In", "In", "In", "Al", "Al", "Al", "As", "As", "As", "As", "As", "As", "In", "In", "In", "Al", "As", "Al", "As", "Al", "As", "As", "As", "As", "In", "In", "In", "Al", "As", "Al", "As", "Al", "As", "As", "As", "As", "In", "In", "In", "Al", "As", "Al", "As", "Al", "As", "As", "As", "As", "In", "In", "In", "Al", "Al", "Al", "As", "As", "As", "As", "As", "As", "In", "In", "In", "Al", "Ge", "Ge", "Ge", "Pt", "Pt", "Pt", "Pt", "Ge", "Ge", "Ge", "Ge", "Ge", "Ge", "Ge", "Ge", "Pt", "Pt", "Pt", "Pt", "Ge", "Ge", "Ge", "Ge", "Ge", "Ge", "Ge", "Ge", "Pt", "Pt", "Pt", "Pt", "Ge", "Ge", "Ge", "Ge", "Ge", "Ge", "Ge", "Ge", "Pt", "Pt", "Pt", "Pt", "Ge", "Ge", "Ge", "Ge", "Ge", "Ge", "Ge", "Ge", "Pt", "Pt", "Pt", "Pt"], "cartesian_positions_angstrom": [[-4.093, 0.276, -18.861], [-0.901, 0.474, -18.383], [-7.321, 0.445, -18.52], [-10.382, 0.45, -18.326], [-2.499, 3.41, -16.987], [-5.669, 3.388, -17.134], [-11.949, 3.406, -16.775], [-8.782, 3.314, -16.796], [-4.054, 1.462, -16.64], [-6.936, 1.458, -16.217], [-1.222, 1.449, -16.077], [-10.544, 1.459, -16.019], [-8.706, 5.672, -15.486], [-5.479, 5.453, -15.725], [-2.742, 5.459, -15.6], [-12.096, 5.527, -15.334], [-6.459, 2.69, -13.851], [-1.864, 2.677, -13.753], [-10.374, 2.718, -13.638], [-4.149, 4.5, -13.613], [-8.378, 4.502, -13.333], [-12.393, 4.437, -13.189], [-4.175, 5.908, -11.508], [-6.24, 1.373, -11.532], [-2.093, 1.351, -11.47], [-10.378, 1.345, -11.384], [-8.313, 5.91, -11.335], [-12.459, 5.937, -11.283], [-4.167, 4.586, -9.401], [-8.286, 4.55, -9.296], [-0.018, 4.546, -9.27], [-6.215, 2.95, -9.414], [-2.107, 2.968, -9.389], [-10.382, 2.988, -9.349], [-4.16, 5.903, -7.283], [-8.302, 5.919, -7.25], [-12.475, 5.925, -7.239], [-2.092, 1.367, -7.296], [-6.225, 1.369, -7.303], [-10.387, 1.36, -7.28], [-8.311, 4.554, -5.194], [-4.156, 4.554, -5.194], [0.0, 4.554, -5.194], [-10.389, 2.951, -5.194], [-6.233, 2.951, -5.194], [-2.078, 2.951, -5.194], [-8.311, 0.0, -3.117], [-10.389, 1.348, -3.117], [-4.156, 0.0, -3.117], [-6.233, 1.348, -3.117], [0.0, 0.0, -3.117], [-2.078, 1.348, -3.117], [-8.311, 4.554, -1.039], [-4.156, 4.554, -1.039], [0.0, 4.554, -1.039], [-10.389, 2.951, -1.039], [-6.233, 2.951, -1.039], [-2.078, 2.951, -1.039], [-8.311, 0.0, 1.039], [-10.389, 1.348, 1.039], [-4.156, 0.0, 1.039], [-6.233, 1.348, 1.039], [0.0, 0.0, 1.039], [-2.078, 1.348, 1.039], [-8.311, 4.554, 3.117], [-4.156, 4.554, 3.117], [0.0, 4.554, 3.117], [-10.389, 2.951, 3.117], [-6.233, 2.951, 3.117], [-2.078, 2.951, 3.117], [-8.311, 0.0, 5.194], [-10.389, 1.348, 5.194], [-4.156, 0.0, 5.194], [-6.233, 1.348, 5.194], [0.0, 0.0, 5.194], [-2.078, 1.348, 5.194], [-4.171, 4.534, 7.232], [-12.439, 4.521, 7.218], [-8.302, 4.571, 7.302], [-2.077, 2.964, 7.278], [-6.25, 2.936, 7.312], [-10.35, 2.934, 7.302], [-4.153, 5.916, 9.262], [-12.458, 5.92, 9.23], [-8.288, 5.885, 9.416], [-2.071, 1.332, 9.324], [-6.231, 1.364, 9.438], [-10.364, 1.349, 9.407], [-4.104, 4.432, 11.205], [-0.051, 4.512, 11.209], [-8.229, 4.505, 11.525], [-2.044, 2.742, 11.559], [-10.529, 2.762, 11.66], [-6.031, 2.635, 11.788], [-6.778, 5.521, 13.517], [-3.788, 5.537, 13.357], [-9.49, 5.533, 13.554], [-0.351, 5.767, 13.317], [-2.226, 1.502, 13.956], [-11.006, 1.497, 13.987], [-5.286, 1.485, 14.164], [-8.091, 1.502, 14.56], [-0.406, 3.331, 14.578], [-6.601, 3.501, 14.972], [-3.601, 3.439, 14.778], [-9.748, 3.434, 14.868], [-2.006, 0.48, 16.241], [-11.426, 0.482, 16.244], [-5.024, 0.48, 16.465], [-8.208, 0.274, 16.733], [-10.084, 4.459, 17.111], [-0.535, 4.427, 16.988], [-3.436, 4.442, 17.131], [-6.368, 4.447, 17.356], [-8.26, 2.774, 17.809], [-11.47, 2.485, 17.763], [-1.956, 2.465, 17.768], [-4.94, 2.494, 17.973], [-9.938, 5.493, 19.379], [-0.416, 5.452, 19.313], [-3.421, 5.492, 19.445], [-6.595, 5.746, 19.598], [-8.49, 1.508, 20.048], [-11.448, 1.53, 20.1], [-1.848, 1.503, 20.133], [-4.783, 1.541, 20.308], [-9.889, 3.444, 20.834], [-0.378, 3.498, 20.85], [-3.344, 3.474, 20.945], [-6.683, 3.2, 20.764], [-8.359, 0.535, 22.367], [-11.308, 0.555, 22.421], [-1.812, 0.498, 22.45], [-5.02, 0.221, 22.536], [-9.852, 4.457, 23.156], [-0.25, 4.492, 23.172], [-3.202, 4.462, 23.253], [-6.925, 4.497, 23.017], [-8.288, 2.54, 23.879], [-11.275, 2.509, 23.964], [-1.751, 2.546, 23.901], [-5.108, 2.812, 23.722], [-9.76, 5.418, 25.519], [-0.246, 5.461, 25.485], [-3.426, 5.746, 25.46], [-6.778, 5.457, 25.354], [-8.286, 1.486, 26.203], [-11.183, 1.496, 26.275], [-1.623, 1.537, 26.171], [-5.33, 1.515, 25.977]]}}, {"contact_face": "(110)", "contact_strains_percent": [-0.6, -2.0], "area_angstrom2": 49.0, "formula": "Al12As23Ge26In13Pt16", "electron_barrier_eV": 0.71, "hole_barrier_eV": 0.65, "interface_energy_J_per_m2": 0.64, "k_mesh": [4, 4, 1], "largest_force_eV_per_angstrom": 0.093, "relaxation_settled": true, "thickest_mixed_layer_angstrom": 0.0, "contact_atoms": 42, "contact_atoms_over_3.6_angstrom_from_the_semiconductors": 25, "structure_from_the_learned_potential": {"lattice_angstrom": [[0.0, 5.901, 0.0], [-8.311, 0.0, 0.0], [0.794, 2.678, 39.645]], "species": ["Ge", "Ge", "Ge", "Ge", "Ge", "Ge", "Pt", "Pt", "Pt", "Pt", "Al", "As", "In", "In", "As", "As", "In", "Al", "Al", "As", "As", "As", "As", "In", "In", "Al", "As", "Al", "As", "As", "As", "In", "In", "Al", "As", "Al", "As", "As", "As", "In", "In", "Al", "As", "Al", "As", "As", "As", "In", "In", "Al", "Al", "As", "As", "As", "As", "In", "In", "Al", "Ge", "Ge", "Pt", "Pt", "Pt", "Pt", "Ge", "Ge", "Ge", "Ge", "Ge", "Ge", "Ge", "Ge", "Pt", "Pt", "Pt", "Pt", "Ge", "Ge", "Ge", "Ge", "Ge", "Ge", "Ge", "Ge", "Pt", "Pt", "Pt", "Pt", "Ge", "Ge"], "cartesian_positions_angstrom": [[-6.92, 0.374, -14.81], [-6.931, 3.335, -14.806], [-1.052, 3.196, -14.417], [-1.07, 0.455, -14.38], [-4.108, 4.701, -13.453], [-3.981, 2.026, -13.349], [-1.702, 4.765, -12.672], [-5.764, 0.413, -12.613], [-6.033, 3.328, -12.497], [-1.712, 1.88, -12.29], [-7.779, 4.993, -11.65], [-7.605, 1.74, -11.443], [-3.476, 0.253, -10.967], [-2.04, 2.825, -9.669], [-0.119, 4.619, -9.278], [-4.124, 4.401, -9.147], [-6.376, 3.006, -9.336], [-4.106, 5.908, -7.218], [-0.022, 5.951, -7.236], [-2.072, 1.403, -7.356], [-6.208, 1.331, -7.304], [-4.156, 4.554, -5.194], [0.0, 4.554, -5.194], [-6.233, 2.951, -5.194], [-2.078, 2.951, -5.194], [-4.156, 0.0, -3.117], [-6.233, 1.348, -3.117], [0.0, 0.0, -3.117], [-2.078, 1.348, -3.117], [-4.156, 4.554, -1.039], [0.0, 4.554, -1.039], [-6.233, 2.951, -1.039], [-2.078, 2.951, -1.039], [-4.156, 0.0, 1.039], [-6.233, 1.348, 1.039], [0.0, 0.0, 1.039], [-2.078, 1.348, 1.039], [-4.156, 4.554, 3.117], [0.0, 4.554, 3.117], [-6.233, 2.951, 3.117], [-2.078, 2.951, 3.117], [-4.156, 0.0, 5.194], [-6.233, 1.348, 5.194], [0.0, 0.0, 5.194], [-2.078, 1.348, 5.194], [-4.151, 4.496, 7.199], [-0.007, 4.55, 7.259], [-6.254, 2.931, 7.312], [-2.062, 2.91, 7.328], [-4.188, 5.871, 9.207], [-8.286, 5.91, 9.317], [-6.216, 1.338, 9.412], [-2.107, 1.288, 9.433], [-8.246, 4.289, 11.142], [-4.221, 4.498, 11.216], [-2.149, 2.902, 11.54], [-6.146, 2.73, 11.705], [-4.523, 5.883, 13.191], [-0.208, 4.701, 13.541], [-0.245, 1.436, 13.679], [-6.179, 1.588, 14.19], [-1.924, 3.04, 14.31], [-2.256, 6.001, 14.457], [-6.272, 4.529, 14.545], [-3.926, 1.744, 15.243], [-3.909, 4.379, 15.349], [-6.844, 6.102, 16.327], [-6.864, 2.939, 16.349], [-0.999, 3.065, 16.669], [-1.006, 6.004, 16.688], [-3.971, 4.522, 17.811], [-3.98, 1.569, 17.744], [-1.654, 4.523, 18.666], [-1.671, 1.579, 18.635], [-5.82, 3.034, 18.64], [-5.822, 6.005, 18.632], [-7.654, 4.517, 19.531], [-7.676, 1.57, 19.532], [-2.303, 3.042, 20.634], [-2.303, 6.005, 20.627], [-4.774, 3.052, 20.917], [-4.773, 5.994, 20.912], [-7.726, 4.517, 22.012], [-7.75, 1.573, 22.013], [-5.413, 4.527, 22.9], [-5.437, 1.575, 22.873], [-1.265, 3.054, 22.928], [-1.262, 5.983, 22.91], [-3.111, 4.523, 23.796], [-3.117, 1.566, 23.733]]}, "structure_relaxed_in_r2scan": {"lattice_angstrom": [[0.0, 5.901, 0.0], [-8.311, 0.0, 0.0], [0.714, 2.679, 39.658]], "species": ["Ge", "Ge", "Ge", "Ge", "Ge", "Ge", "Pt", "Pt", "Pt", "Pt", "Al", "As", "In", "In", "As", "As", "In", "Al", "Al", "As", "As", "As", "As", "In", "In", "Al", "As", "Al", "As", "As", "As", "In", "In", "Al", "As", "Al", "As", "As", "As", "In", "In", "Al", "As", "Al", "As", "As", "As", "In", "In", "Al", "Al", "As", "As", "As", "As", "In", "In", "Al", "Ge", "Ge", "Pt", "Pt", "Pt", "Pt", "Ge", "Ge", "Ge", "Ge", "Ge", "Ge", "Ge", "Ge", "Pt", "Pt", "Pt", "Pt", "Ge", "Ge", "Ge", "Ge", "Ge", "Ge", "Ge", "Ge", "Pt", "Pt", "Pt", "Pt", "Ge", "Ge"], "cartesian_positions_angstrom": [[-6.87, 0.375, -14.853], [-6.9, 3.317, -14.855], [-0.997, 3.215, -14.416], [-1.01, 0.452, -14.378], [-4.125, 4.713, -13.444], [-3.97, 1.973, -13.357], [-1.713, 4.769, -12.687], [-5.803, 0.416, -12.604], [-6.001, 3.314, -12.542], [-1.721, 1.877, -12.312], [-7.791, 4.955, -11.742], [-7.597, 1.788, -11.436], [-3.425, 0.193, -10.999], [-2.045, 2.85, -9.723], [-0.114, 4.642, -9.321], [-4.166, 4.41, -9.151], [-6.412, 2.994, -9.285], [-4.109, 5.911, -7.219], [-0.044, 5.944, -7.246], [-2.082, 1.427, -7.378], [-6.224, 1.32, -7.281], [-4.156, 4.554, -5.194], [0.0, 4.554, -5.194], [-6.233, 2.951, -5.194], [-2.078, 2.951, -5.194], [-4.156, 0.0, -3.117], [-6.233, 1.348, -3.117], [0.0, 0.0, -3.117], [-2.078, 1.348, -3.117], [-4.156, 4.554, -1.039], [0.0, 4.554, -1.039], [-6.233, 2.951, -1.039], [-2.078, 2.951, -1.039], [-4.156, 0.0, 1.039], [-6.233, 1.348, 1.039], [0.0, 0.0, 1.039], [-2.078, 1.348, 1.039], [-4.156, 4.554, 3.117], [0.0, 4.554, 3.117], [-6.233, 2.951, 3.117], [-2.078, 2.951, 3.117], [-4.156, 0.0, 5.194], [-6.233, 1.348, 5.194], [0.0, 0.0, 5.194], [-2.078, 1.348, 5.194], [-4.15, 4.488, 7.196], [-0.005, 4.545, 7.263], [-6.251, 2.928, 7.313], [-2.059, 2.907, 7.328], [-4.188, 5.858, 9.208], [-8.289, 5.909, 9.325], [-6.214, 1.343, 9.415], [-2.108, 1.291, 9.428], [-8.253, 4.322, 11.201], [-4.199, 4.493, 11.226], [-2.124, 2.896, 11.542], [-6.143, 2.726, 11.722], [-4.507, 5.864, 13.211], [-0.169, 4.671, 13.63], [-0.229, 1.504, 13.591], [-6.154, 1.564, 14.189], [-1.939, 3.038, 14.366], [-2.187, 6.024, 14.445], [-6.23, 4.536, 14.544], [-3.925, 1.715, 15.25], [-3.868, 4.409, 15.341], [-6.863, 6.104, 16.32], [-6.851, 2.952, 16.347], [-0.975, 3.07, 16.702], [-1.022, 6.029, 16.712], [-3.971, 4.531, 17.811], [-3.975, 1.589, 17.749], [-1.648, 4.538, 18.658], [-1.676, 1.595, 18.653], [-5.82, 3.038, 18.644], [-5.835, 6.019, 18.624], [-7.653, 4.525, 19.526], [-7.673, 1.591, 19.54], [-2.311, 3.063, 20.64], [-2.317, 6.017, 20.624], [-4.772, 3.068, 20.924], [-4.782, 5.997, 20.916], [-7.742, 4.528, 22.005], [-7.766, 1.571, 22.011], [-5.437, 4.529, 22.896], [-5.455, 1.572, 22.877], [-1.272, 3.066, 22.933], [-1.268, 5.987, 22.906], [-3.126, 4.548, 23.782], [-3.127, 1.574, 23.75]]}}, {"contact_face": "(010)", "contact_strains_percent": [2.5, -6.7], "area_angstrom2": 49.0, "formula": "Al12As26Ge26In12Pt16", "electron_barrier_eV": 0.83, "hole_barrier_eV": 0.53, "interface_energy_J_per_m2": 0.54, "rough_electron_barriers_at_the_semiconductors_upper_and_lower_faces_from_the_field_in_its_middle_eV": [0.68, 0.98], "k_mesh": [4, 4, 1], "largest_force_eV_per_angstrom": 0.073, "relaxation_settled": true, "thickest_mixed_layer_angstrom": 0.0, "contact_atoms": 42, "contact_atoms_over_3.6_angstrom_from_the_semiconductors": 26, "structure_from_the_learned_potential": {"lattice_angstrom": [[0.0, 5.901, 0.0], [-8.311, 0.0, 0.0], [0.69, -0.7, 40.751]], "species": ["Pt", "Pt", "Pt", "Ge", "Ge", "Ge", "Ge", "Ge", "Ge", "Pt", "Pt", "Pt", "As", "As", "As", "As", "Al", "Al", "As", "In", "In", "As", "Al", "Al", "As", "As", "As", "As", "In", "In", "Al", "As", "Al", "As", "As", "As", "In", "In", "Al", "As", "Al", "As", "As", "As", "In", "In", "Al", "As", "Al", "As", "As", "As", "In", "In", "Al", "Al", "As", "As", "As", "As", "In", "In", "Pt", "Ge", "Ge", "Pt", "Pt", "Pt", "Ge", "Ge", "Ge", "Ge", "Ge", "Ge", "Pt", "Pt", "Pt", "Ge", "Ge", "Ge", "Ge", "Ge", "Ge", "Pt", "Pt", "Pt", "Ge", "Ge", "Ge", "Ge", "Ge", "Ge"], "cartesian_positions_angstrom": [[-1.399, 5.224, -17.139], [-6.915, 5.228, -17.141], [-4.157, 5.191, -17.09], [0.0, 3.206, -16.483], [-5.546, 3.196, -16.24], [-2.768, 3.194, -16.244], [-6.95, 0.333, -14.825], [-1.356, 0.33, -14.825], [-4.155, 6.088, -14.733], [-0.001, 2.4, -14.218], [-2.74, 2.22, -13.943], [-5.575, 2.224, -13.939], [0.004, 4.707, -13.402], [-4.151, 4.176, -13.157], [-6.136, 1.36, -11.576], [-2.166, 1.359, -11.578], [0.005, 6.032, -11.332], [-4.152, 5.78, -11.224], [0.004, 4.564, -9.349], [-2.076, 2.942, -9.449], [-6.228, 2.944, -9.448], [-4.15, 4.508, -9.182], [-8.311, 5.896, -7.264], [-4.155, 5.951, -7.214], [-6.249, 1.367, -7.308], [-2.059, 1.367, -7.309], [-4.156, 4.554, -5.194], [0.0, 4.554, -5.194], [-6.233, 2.951, -5.194], [-2.078, 2.951, -5.194], [-4.156, 0.0, -3.117], [-6.233, 1.348, -3.117], [0.0, 0.0, -3.117], [-2.078, 1.348, -3.117], [-4.156, 4.554, -1.039], [0.0, 4.554, -1.039], [-6.233, 2.951, -1.039], [-2.078, 2.951, -1.039], [-4.156, 0.0, 1.039], [-6.233, 1.348, 1.039], [0.0, 0.0, 1.039], [-2.078, 1.348, 1.039], [-4.156, 4.554, 3.117], [0.0, 4.554, 3.117], [-6.233, 2.951, 3.117], [-2.078, 2.951, 3.117], [-4.156, 0.0, 5.194], [-6.233, 1.348, 5.194], [0.0, 0.0, 5.194], [-2.078, 1.348, 5.194], [-4.157, 4.53, 7.242], [-8.31, 4.53, 7.243], [-2.079, 2.932, 7.296], [-6.235, 2.934, 7.301], [-4.169, 5.882, 9.292], [-8.299, 5.881, 9.293], [-2.079, 1.302, 9.377], [-6.235, 1.345, 9.414], [-4.219, 4.399, 11.282], [-8.253, 4.397, 11.282], [-2.084, 2.645, 11.654], [-6.24, 2.485, 11.832], [-6.234, 5.339, 12.863], [-3.697, 5.475, 13.429], [-0.459, 5.476, 13.426], [-2.079, 1.459, 14.045], [-7.57, 1.613, 14.218], [-4.898, 1.611, 14.222], [-6.232, 3.721, 14.836], [-0.72, 3.498, 14.938], [-3.438, 3.496, 14.945], [-2.083, 0.586, 16.423], [-7.651, 0.655, 16.504], [-4.815, 0.655, 16.513], [-6.232, 4.586, 17.246], [-0.697, 4.486, 17.277], [-3.46, 4.48, 17.29], [-4.872, 2.548, 18.132], [-7.59, 2.554, 18.114], [-2.076, 2.475, 18.095], [-6.228, 5.475, 19.608], [-0.699, 5.461, 19.611], [-3.467, 5.45, 19.637], [-4.849, 1.575, 20.465], [-7.622, 1.574, 20.435], [-2.083, 1.558, 20.453], [-6.229, 3.582, 21.265], [-0.708, 3.574, 21.267], [-3.46, 3.569, 21.309], [-4.83, 0.632, 22.815], [-7.626, 0.561, 22.729], [-2.106, 0.629, 22.81]]}, "structure_relaxed_in_r2scan": {"lattice_angstrom": [[0.0, 5.901, 0.0], [-8.311, 0.0, 0.0], [0.687, -0.692, 40.724]], "species": ["Pt", "Pt", "Pt", "Ge", "Ge", "Ge", "Ge", "Ge", "Ge", "Pt", "Pt", "Pt", "As", "As", "As", "As", "Al", "Al", "As", "In", "In", "As", "Al", "Al", "As", "As", "As", "As", "In", "In", "Al", "As", "Al", "As", "As", "As", "In", "In", "Al", "As", "Al", "As", "As", "As", "In", "In", "Al", "As", "Al", "As", "As", "As", "In", "In", "Al", "Al", "As", "As", "As", "As", "In", "In", "Pt", "Ge", "Ge", "Pt", "Pt", "Pt", "Ge", "Ge", "Ge", "Ge", "Ge", "Ge", "Pt", "Pt", "Pt", "Ge", "Ge", "Ge", "Ge", "Ge", "Ge", "Pt", "Pt", "Pt", "Ge", "Ge", "Ge", "Ge", "Ge", "Ge"], "cartesian_positions_angstrom": [[-1.401, 5.206, -17.135], [-6.91, 5.217, -17.13], [-4.156, 5.172, -17.076], [0.004, 3.204, -16.481], [-5.554, 3.19, -16.21], [-2.76, 3.18, -16.223], [-6.973, 0.335, -14.815], [-1.332, 0.329, -14.821], [-4.153, 6.116, -14.72], [-0.0, 2.42, -14.229], [-2.736, 2.202, -13.942], [-5.571, 2.205, -13.936], [0.005, 4.709, -13.394], [-4.153, 4.176, -13.192], [-6.149, 1.352, -11.565], [-2.158, 1.351, -11.569], [0.002, 6.004, -11.321], [-4.154, 5.776, -11.249], [0.0, 4.556, -9.334], [-2.084, 2.943, -9.458], [-6.226, 2.944, -9.456], [-4.155, 4.512, -9.192], [-8.311, 5.904, -7.263], [-4.155, 5.951, -7.222], [-6.248, 1.375, -7.311], [-2.062, 1.376, -7.312], [-4.156, 4.554, -5.194], [0.0, 4.554, -5.194], [-6.233, 2.951, -5.194], [-2.078, 2.951, -5.194], [-4.156, 0.0, -3.117], [-6.233, 1.348, -3.117], [0.0, 0.0, -3.117], [-2.078, 1.348, -3.117], [-4.156, 4.554, -1.039], [0.0, 4.554, -1.039], [-6.233, 2.951, -1.039], [-2.078, 2.951, -1.039], [-4.156, 0.0, 1.039], [-6.233, 1.348, 1.039], [0.0, 0.0, 1.039], [-2.078, 1.348, 1.039], [-4.156, 4.554, 3.117], [0.0, 4.554, 3.117], [-6.233, 2.951, 3.117], [-2.078, 2.951, 3.117], [-4.156, 0.0, 5.194], [-6.233, 1.348, 5.194], [0.0, 0.0, 5.194], [-2.078, 1.348, 5.194], [-4.158, 4.535, 7.246], [-8.313, 4.534, 7.246], [-2.08, 2.937, 7.291], [-6.236, 2.944, 7.291], [-4.175, 5.895, 9.294], [-8.3, 5.896, 9.292], [-2.082, 1.319, 9.371], [-6.237, 1.36, 9.395], [-4.223, 4.413, 11.28], [-8.254, 4.414, 11.276], [-2.084, 2.63, 11.672], [-6.242, 2.49, 11.83], [-6.236, 5.36, 12.874], [-3.675, 5.45, 13.445], [-0.486, 5.453, 13.44], [-2.081, 1.413, 14.026], [-7.551, 1.587, 14.228], [-4.918, 1.586, 14.237], [-6.236, 3.752, 14.855], [-0.74, 3.473, 14.95], [-3.422, 3.473, 14.961], [-2.082, 0.576, 16.415], [-7.649, 0.654, 16.537], [-4.818, 0.656, 16.552], [-6.234, 4.61, 17.271], [-0.694, 4.485, 17.277], [-3.461, 4.479, 17.294], [-4.883, 2.573, 18.15], [-7.588, 2.574, 18.127], [-2.078, 2.488, 18.09], [-6.227, 5.456, 19.645], [-0.697, 5.456, 19.606], [-3.468, 5.441, 19.64], [-4.851, 1.564, 20.459], [-7.621, 1.563, 20.432], [-2.082, 1.546, 20.431], [-6.228, 3.567, 21.249], [-0.716, 3.56, 21.243], [-3.457, 3.547, 21.295], [-4.833, 0.634, 22.815], [-7.626, 0.553, 22.716], [-2.098, 0.627, 22.792]]}}], "notes_on_the_results": {"notes": ["in cell 4 the two interfaces together are rich in the semiconductor's anions, as the search could choose among a face's endings and add atoms; a real contact with fewer to draw on could have another barrier", "the search could add or remove atoms at the chemical potentials given, as if from a reservoir, and the interface energy includes what that gained; had the two crystals been their only source, with pure elements left over or the alloy's proportions shifted, the same cells would give 0.77 J/m², or less if those elements reacted in turn"]}, "run_times": ["structure search with the learned potential PET-MAD, 8 runs (88 to 173 atoms): 287 to 628 s each on 16 vCPUs (AMD EPYC, Intel Xeon).", "r²SCAN relaxation in our DFT code, 4 runs (90 to 150 atoms): 94 to 430 s each on 16 vCPUs (AMD EPYC, Intel Xeon).", "r²SCAN single point in our DFT code (132 atoms): 690 s on 16 vCPUs (Intel Xeon).", "r²SCAN single point in our DFT code, 3 runs (90 to 150 atoms): 120 to 203 s each on 16 vCPUs (AMD EPYC)."]}